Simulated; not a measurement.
{"formula": "C7H6S5", "space_group": "P-1", "property": "effective masses", "method": {"name": "r²SCAN+rVV10 without spin–orbit coupling or phonons, as the bare bands' conductivity masses, averaged over each edge's carriers at 300 K", "program": "The DFT code and BoltzTraP2 26.3.1"}, "notes": ["A carrier's mass is the harmonic mean over directions.", "The distance to the next band is the least at one k-point, among the states within 0.1 eV of the edge.", "Coordinates of k are in the reciprocal axes of the conventional cell."], "caution": "Some of these results are doubtful; see the notes after them.", "values": {"electron_mass_mₑ": 2.0, "electron_masses_by_direction_mₑ": {"at 14° from [1−11]": 1.3, "at 22° from [110]": 2.7, "at 14° from [10−1]": 3.2}, "electron_density_of_states_mass_mₑ": 3.1, "effective_density_of_conduction_states_at_300_K_per_cm3": 1.4e+20, "conduction_bottom_at": "near k = (0.41, 0.41, 0.17)", "distance_to_the_next_conduction_band_eV": 0.1, "hole_mass_mₑ": 4.3, "hole_masses_by_direction_mₑ": {"at 9° from b": 2.5, "at 27° from [101]": 4.3, "at 15° from [10−1]": 16}, "hole_density_of_states_mass_mₑ": 5.6, "effective_density_of_valence_states_at_300_K_per_cm3": 3.4e+20, "valence_top_at": "zone-boundary point k = (0.5, 0, 0)", "distance_to_the_next_valence_band_eV": 0.01}, "structure": {"cell": {"a": 6.812, "b": 7.021, "c": 10.442, "alpha": 86.42, "beta": 83.53, "gamma": 72.87}, "sites": [["C", "2i", 0.1559, 0.4474, 0.2248], ["C", "2i", 0.2205, 0.225, 0.2337], ["C", "2i", 0.2343, 0.125, 0.348], ["C", "2i", 0.227, 0.0311, 0.5908], ["C", "2i", 0.2715, 0.1214, 0.1086], ["C", "2i", 0.2786, 0.7611, 0.7746], ["C", "2i", 0.2901, 0.8552, 0.5299], ["H", "2i", 0.0276, 0.5015, 0.1645], ["H", "2i", 0.1088, 0.5165, 0.3185], ["H", "2i", 0.1352, 0.1618, 0.0545], ["H", "2i", 0.2833, 0.5005, 0.1781], ["H", "2i", 0.3246, 0.9592, 0.119], ["H", "2i", 0.3911, 0.172, 0.0493], ["S", "2i", 0.1752, 0.2489, 0.4968], ["S", "2i", 0.2031, 0.0203, 0.7574], ["S", "2i", 0.2924, 0.6383, 0.9144], ["S", "2i", 0.3146, 0.8603, 0.3627], ["S", "2i", 0.3382, 0.6421, 0.6276]], "relaxed_in": "r²SCAN+rVV10", "starting_structure": "a measured one from the Crystallography Open Database"}, "ground_state": {"method": "r²SCAN+rVV10", "program": "dft", "energy_above_hull_meV_per_atom": 206, "magnetic_order": "none"}, "notes_on_the_results": {"notes": ["The remaining notes are on the crystal's structure and ground state.", "Its volume ends 6% smaller than in the measured structure from which it began. The calculation leaves out thermal and zero-point expansion.", "In our tests on crystals of molecules, so narrow a gap in r²SCAN+rVV10 was typically 25 to 40% narrower than HSE06's, which may itself be too narrow."], "on_the_method": {"known_error": "We have no test on crystals of molecules or on bands as narrow as its holes', whose masses depend strongly on the functional, and whose real carriers often hop as small polarons."}}, "run_times": {"this_property": ["r²SCAN+rVV10 single point with band energies, 6 runs (36 atoms, 24 k-points): from 6 s (bands at 2 k-points) to 26 s (bands at 320 k-points) on 16 vCPUs (AMD EPYC), summing to 1.7 min.", "BoltzTraP2, band interpolation and Boltzmann transport (36 atoms, 4 bands, 602 irreducible k-points): 5 s on 4 vCPUs (AMD EPYC).", "Together these used 28 vCPU-minutes."]}}